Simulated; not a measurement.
{"series": "on hydroxylated monoclinic HfO₂(-111), with 2.3 terminal OH and 2.3 bridging OH per nm²: first MCl₄ binds at O–H and loses Cl as HCl; then H₂O replaces the grafted group's Cl with OH, releasing HCl (three times); and in this step the grafted group loses OH as H₂O to another O–H", "what_changes": "the central atom M", "about": "These values are gathered from the members' own records, and the series may have further members that aren't given here. A pair of members is compared in the methods that have both. The methods disagree on it if two put it in opposite orders, each by more than any stated margin, and it's otherwise too close to tell if one is within that margin. Signs are counted likewise. A percentage is null where the mean size is within the margin. Agreement between methods doesn't show that they're right.", "quantities": [{"quantity": "the barrier from the lowest earlier minimum on the surface to the saddle, in eV", "methods_and_checks": ["Plane-wave PAW DFT on slabs in the DFT code, with no zero-point terms. A learned potential proposed the structures, r²SCAN+rVV10 converged them, and any other method is a single point on those. This sort of step hasn't been checked against measurements. Where 17 of our saddles' energies from the gas were set against experiments, mostly for small molecules on silicon and metals, r²SCAN+rVV10 was off by 0.38 eV on average (70% of their mean size), and too low in 16. On the same structures the error was 0.30 eV (55%) in rev-vdW-DF2, 0.28 eV (51%) in RPBE. RPBE has no dispersion term, so can put a state that dispersion binds, as it does a large adsorbed molecule, far too high. The methods' agreement is therefore also counted without it."], "members": [{"member": "Hf", "r²SCAN+rVV10": 0.92, "HSE06-D3(BJ)": 0.95, "rev-vdW-DF2": 0.83, "RPBE": 0.8, "ωB97M-V": 1.1}, {"member": "Zr", "r²SCAN+rVV10": 0.9, "HSE06-D3(BJ)": 0.93, "rev-vdW-DF2": 0.86, "RPBE": 0.99, "ωB97M-V": 1.07}], "agreement": {"margin": 0.03, "all methods but RPBE": {"on_each_member's_sign": {"agree": 2, "disagree": 0}, "on_each_pair's_order": {"agree": 0, "disagree": 0, "too_close_to_tell": 1}}, "all methods": {"on_each_member's_sign": {"agree": 2, "disagree": 0}, "on_each_pair's_order": {"agree": 0, "disagree": 0, "too_close_to_tell": 1}}, "HSE06-D3(BJ) against r²SCAN+rVV10": {"on_each_member's_sign": {"agree": 2, "disagree": 0}, "on_each_pair's_order": {"agree": 0, "disagree": 0, "too_close_to_tell": 1}, "mean_difference": 0.03, "mean_absolute_difference_as_percent_of_the_mean_size": 3.3, "mean_absolute_difference_in_changes_between_members_as_percent_of_their_mean_size": null}, "rev-vdW-DF2 against r²SCAN+rVV10": {"on_each_member's_sign": {"agree": 2, "disagree": 0}, "on_each_pair's_order": {"agree": 0, "disagree": 0, "too_close_to_tell": 1}, "mean_difference": -0.065, "mean_absolute_difference_as_percent_of_the_mean_size": 7.1, "mean_absolute_difference_in_changes_between_members_as_percent_of_their_mean_size": null}, "ωB97M-V against r²SCAN+rVV10": {"on_each_member's_sign": {"agree": 2, "disagree": 0}, "on_each_pair's_order": {"agree": 0, "disagree": 0, "too_close_to_tell": 1}, "mean_difference": 0.175, "mean_absolute_difference_as_percent_of_the_mean_size": 19.2, "mean_absolute_difference_in_changes_between_members_as_percent_of_their_mean_size": null}, "RPBE against r²SCAN+rVV10": {"on_each_member's_sign": {"agree": 2, "disagree": 0}, "on_each_pair's_order": {"agree": 0, "disagree": 0, "too_close_to_tell": 1}, "mean_difference": -0.015, "mean_absolute_difference_as_percent_of_the_mean_size": 11.5, "mean_absolute_difference_in_changes_between_members_as_percent_of_their_mean_size": null}}}, {"quantity": "the largest rise on the whole way from the reactants to the products, any desorption included, in eV", "methods_and_checks": ["Plane-wave PAW DFT on slabs in the DFT code, with no zero-point terms. A learned potential proposed the structures, r²SCAN+rVV10 converged them, and any other method is a single point on those. This sort of step hasn't been checked against measurements. Where 17 of our saddles' energies from the gas were set against experiments, mostly for small molecules on silicon and metals, r²SCAN+rVV10 was off by 0.38 eV on average (70% of their mean size), and too low in 16. On the same structures the error was 0.30 eV (55%) in rev-vdW-DF2, 0.28 eV (51%) in RPBE. RPBE has no dispersion term, so can put a state that dispersion binds, as it does a large adsorbed molecule, far too high. The methods' agreement is therefore also counted without it."], "members": [{"member": "Hf", "r²SCAN+rVV10": 2.06, "HSE06-D3(BJ)": 1.93, "rev-vdW-DF2": 1.72, "RPBE": 0.94, "ωB97M-V": 2.12}, {"member": "Zr", "r²SCAN+rVV10": 2.1, "HSE06-D3(BJ)": 2.06, "rev-vdW-DF2": 1.93, "RPBE": 1.68, "ωB97M-V": 2.2}], "agreement": {"margin": 0.03, "all methods but RPBE": {"on_each_member's_sign": {"agree": 2, "disagree": 0}, "on_each_pair's_order": {"agree": 1, "disagree": 0}}, "all methods": {"on_each_member's_sign": {"agree": 2, "disagree": 0}, "on_each_pair's_order": {"agree": 1, "disagree": 0}}, "HSE06-D3(BJ) against r²SCAN+rVV10": {"on_each_member's_sign": {"agree": 2, "disagree": 0}, "on_each_pair's_order": {"agree": 1, "disagree": 0}, "mean_difference": -0.085, "mean_absolute_difference_as_percent_of_the_mean_size": 4.1, "mean_absolute_difference_in_changes_between_members_as_percent_of_their_mean_size": 225.0}, "rev-vdW-DF2 against r²SCAN+rVV10": {"on_each_member's_sign": {"agree": 2, "disagree": 0}, "on_each_pair's_order": {"agree": 1, "disagree": 0}, "mean_difference": -0.255, "mean_absolute_difference_as_percent_of_the_mean_size": 12.3, "mean_absolute_difference_in_changes_between_members_as_percent_of_their_mean_size": 425.0}, "ωB97M-V against r²SCAN+rVV10": {"on_each_member's_sign": {"agree": 2, "disagree": 0}, "on_each_pair's_order": {"agree": 1, "disagree": 0}, "mean_difference": 0.08, "mean_absolute_difference_as_percent_of_the_mean_size": 3.8, "mean_absolute_difference_in_changes_between_members_as_percent_of_their_mean_size": 100.0}, "RPBE against r²SCAN+rVV10": {"on_each_member's_sign": {"agree": 2, "disagree": 0}, "on_each_pair's_order": {"agree": 1, "disagree": 0}, "mean_difference": -0.77, "mean_absolute_difference_as_percent_of_the_mean_size": 37.0, "mean_absolute_difference_in_changes_between_members_as_percent_of_their_mean_size": 1750.0}}}, {"quantity": "the reaction energy, in eV", "methods_and_checks": ["Plane-wave PAW DFT on slabs in the DFT code, with no zero-point terms. A learned potential proposed the structures, r²SCAN+rVV10 converged them, and any other method is a single point on those. This sort of step hasn't been checked against measurements. Where 17 of our saddles' energies from the gas were set against experiments, mostly for small molecules on silicon and metals, r²SCAN+rVV10 was off by 0.38 eV on average (70% of their mean size), and too low in 16. On the same structures the error was 0.30 eV (55%) in rev-vdW-DF2, 0.28 eV (51%) in RPBE. RPBE has no dispersion term, so can put a state that dispersion binds, as it does a large adsorbed molecule, far too high. The methods' agreement is therefore also counted without it."], "members": [{"member": "Hf", "r²SCAN+rVV10": 2.06, "HSE06-D3(BJ)": 1.93, "rev-vdW-DF2": 1.72, "RPBE": 0.94, "ωB97M-V": 2.12}, {"member": "Zr", "r²SCAN+rVV10": 1.97, "HSE06-D3(BJ)": 1.81, "rev-vdW-DF2": 1.65, "RPBE": 0.88, "ωB97M-V": 1.98}], "agreement": {"margin": 0.03, "all methods but RPBE": {"on_each_member's_sign": {"agree": 2, "disagree": 0}, "on_each_pair's_order": {"agree": 1, "disagree": 0}}, "all methods": {"on_each_member's_sign": {"agree": 2, "disagree": 0}, "on_each_pair's_order": {"agree": 1, "disagree": 0}}, "HSE06-D3(BJ) against r²SCAN+rVV10": {"on_each_member's_sign": {"agree": 2, "disagree": 0}, "on_each_pair's_order": {"agree": 1, "disagree": 0}, "mean_difference": -0.145, "mean_absolute_difference_as_percent_of_the_mean_size": 7.2, "mean_absolute_difference_in_changes_between_members_as_percent_of_their_mean_size": 33.3}, "rev-vdW-DF2 against r²SCAN+rVV10": {"on_each_member's_sign": {"agree": 2, "disagree": 0}, "on_each_pair's_order": {"agree": 1, "disagree": 0}, "mean_difference": -0.33, "mean_absolute_difference_as_percent_of_the_mean_size": 16.4, "mean_absolute_difference_in_changes_between_members_as_percent_of_their_mean_size": 22.2}, "ωB97M-V against r²SCAN+rVV10": {"on_each_member's_sign": {"agree": 2, "disagree": 0}, "on_each_pair's_order": {"agree": 1, "disagree": 0}, "mean_difference": 0.035, "mean_absolute_difference_as_percent_of_the_mean_size": 1.7, "mean_absolute_difference_in_changes_between_members_as_percent_of_their_mean_size": 55.6}, "RPBE against r²SCAN+rVV10": {"on_each_member's_sign": {"agree": 2, "disagree": 0}, "on_each_pair's_order": {"agree": 1, "disagree": 0}, "mean_difference": -1.1, "mean_absolute_difference_as_percent_of_the_mean_size": 54.8, "mean_absolute_difference_in_changes_between_members_as_percent_of_their_mean_size": 33.3}}}]}